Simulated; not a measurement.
{"formula": "Dy4NiGa12", "space_group": "Im-3m", "property": "optical response and colour of a metal", "method": {"name": "r²SCAN", "program": "our DFT code", "known_error": "In our tests on 21 metals, its reflectance near 633 nm missed the measured one by 4 percentage points in the median, but by 19 to 28 in copper, TiN and AuAl₂, and in an earlier test by 38 in VN."}, "notes": ["The spectrum is that of independent particles, without local fields or spin–orbit coupling. The free electrons' damping isn't calculated, but taken as 0.1 eV. The transitions between bands are smeared by 0.1 eV, and their lifetimes, which would smooth peaks and dips, are left out.", "A reflectance is a flat surface's at normal incidence, and the colour is that of its mirror reflection in daylight. They and ε are means over polarisations. The film is free-standing and has that mean ε, and the sunlight is AM1.5G. The sphere is far smaller than the wavelength, and a value for a range is a mean over photon energy. The dip is the lowest clear local minimum from 390 to 750 nm, and its place is only rough.", "The 4f electrons of Dy are held in the core, so every transition from or to them is missing.", "The lowest plasmon is taken as the first energy at which ε₁ rises through zero with an ε₂ under 2, or under 5 if that zero is sharp. The strongest peak of energy loss can lie far higher. Over 8 eV ε₁ often grazes zero, so the plasmon can be many eV wide, and another zero could have counted. Its energy hasn't been tested against measurement.", "The remaining notes are on the crystal's structure and ground state.", "Dy is calculated as trivalent, with its 4f electrons held in the core, so their moment and levels are left out. Its PAW file is pslibrary's, regenerated with an added f projector that was set by agreement with VASP."], "structure": {"cell": {"a": 8.499}, "sites": [["Dy", "8c", 0.25, 0.25, 0.25], ["Ni", "2a", 0, 0, 0], ["Ga", "12d", 0.25, 0, 0.5], ["Ga", "12e", 0.2879, 0, 0]], "relaxed_in": "r²SCAN", "starting_structure": "a calculated one from the Materials Project"}, "values": {"unscreened_plasma_energy_of_free_electrons_eV": 3.51, "lowest_plasmon_eV": 14.49, "interband_onset_eV": null, "reflectance_percent": {"450 nm": 65, "550 nm": 65, "633 nm": 64, "650 nm": 63}, "permittivity_at_633_nm": {"ε1": -4.7, "ε2": 33}, "dip_in_reflectance": {"wavelength_nm": 700, "reflectance_percent": 62}, "interband_ε2": {"0.5 eV": 127, "0.75 eV": 69, "1 eV": 58, "1.25 eV": 51, "1.5 eV": 36, "2 eV": 32, "3 eV": 18, "5 eV": 7.3}, "plasmonic_quality_−ε1/ε2_at_633_nm": 0.14, "colour_CIELAB": {"L*": 84, "a*": -1, "b*": 0, "C*": 1}, "sunlight_absorbed_by_an_opaque_piece_percent": 32, "daylight_through_a_10_nm_film_percent": 13, "absorption_of_a_small_sphere_in_water_um2_per_um3": {"400 to 700 nm": 10, "700 to 1350 nm": 3.5}, "mean_interband_ε2_from_800_to_2500_nm": 63}, "ground_state": {"method": "r²SCAN", "program": "our DFT code", "energy_above_hull_meV_per_atom": 14, "magnetic_order_without_4f_moments": "none"}, "notes_on_the_results": {"notes": ["With the transitions between bands, the lowest plasmon lies at 14.49 eV, where the mean ε₁ rises through zero and ε₂, with the free electrons' part, is 0.17.", "The mean ε₂ of the transitions between bands is already over 1 at 0.3 eV, the lowest energy that is looked at, so no onset is given. A clear window, in which it stays under 1 just above the plasmon, is looked for only where the plasmon lies under 5 eV.", "The absorption of a small sphere of it in water has no strong, clear peak between 0.5 and 5 eV, but rises to 72 μm² per μm³ by 5 eV. The sphere's plasmon needs ε₁ near −3.5 and a small ε₂."]}, "run_times": {"this_property": ["Our DFT code, r²SCAN single point with independent-particle optics (17 atoms, 6×6×6 k-mesh, 225 bands, k·p interpolation between the k-points): 1.8 min on 4 vCPUs (AMD EPYC)."]}}